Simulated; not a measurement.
{"material": "amorphous SiO₂/largely crystalline HfO₂ with an oxide layer of 50% Ba and 50% Dy", "family": "dipole layers between amorphous silica and largely crystalline hafnia", "design": {"dopant": "Dy", "codopant": "Ba", "share": 50}, "added_cations_1e14_per_cm2": {"Ba": 3.63, "Dy": 3.63}, "method": "Learned potentials made this structure. NEP89 quenched the two films, and PET-MAD relaxed them, and then, with every mass set to 25 u, melted the middle of the stack at 5000 K, held it at 3200 K for 4.5 ps, cooled it to 1400 K in 9 ps and then to 100 K, and relaxed it. r²SCAN in our DFT code at 500 eV (PAW, Γ point, dipole correction) then relaxed it for up to 12 steps, towards 0.12 eV/Å. Atoms tagged 0 stayed where the potentials put them, and those tagged 2 moved as one body. The undoped stacks' and crystalline oxides' values were calculated beforehand in our DFT code, with the same PAW files. A threshold shift is the vacuum step of a blank, which is the same stack with a layer of HfO₂, less this stack's. The learned potential is poor for open 4f shells, so it melted Y in place of Dy, and only the DFT relaxation tells the two apart. There Dy is trivalent, with its 4f electrons held in the core, so their levels are left out of the gap.", "check_against_measurements": "This method missed its check: for six elements, differences between mean shifts were 0.32 V off, where 0.25 was allowed and predicting no change gives 0.44. That supports a large change's direction, and not its size. The other quantities are unchecked. No measured shift was compared for Ba. Measured with Dy alone, in other stacks: about −0.25 V from a 1 nm cap, of which an unknown share reached the interface (Van Elshocht et al., Journal of Vacuum Science and Technology B 27, 209, 2009).", "limits": "There is no silicon channel, gate metal or fixed charge, and the layer was put at the interface by hand. The potentials have no explicit long-range electrostatics. PET-MAD's energies favour large dipoles more than r²SCAN's do, so it probably exaggerates differences between layers. The slab's free faces can set its gap. The melt's height is fixed by an assumed volume for each oxide, which the added thickness mostly repeats.", "note": "This is one small glass. Its step scatters from glass to glass by 0.6 to 1.2 V, depending on the layer, so only the mean of many is a prediction. A state's shares are as our DFT code divides it among the atoms, and another division would give other shares.", "caution": "Some of these results are doubtful; see the notes after them.", "zero_of_the_shifts": "The blank only adds HfO₂ to HfO₂, which should shift nothing, yet its vacuum step lies 0.26 ± 0.05 V from that of the stack with no layer, for an unknown cause. So the zero of these shifts is unsure by about that much, and those from the blank were mostly more negative than the measured ones.", "threshold_shift_of_all_cells_V": {"mean": -0.98, "standard_error": 0.08, "cells": 128, "mean_from_the_stack_with_no_layer": -0.715}, "r2SCAN": {"vacuum_step_hafnia_less_silica_eV": -0.22, "slab_gap_eV": 3.973, "highest_filled_state_shares": {"O": 0.95, "Si": 0.0, "Hf": 0.04, "Dy": 0.0, "Ba": 0.0}, "lowest_empty_state_shares": {"O": 0.58, "Si": 0.06, "Hf": 0.03, "Dy": 0.06, "Ba": 0.27}, "threshold_shift_V": -1.329, "largest_force_left_eV_per_angstrom": 0.138, "dopants": {"Ba": {"effective_coordination_number": 5.43, "oxygen_bond_angstrom": 2.733, "share_of_its_oxygens_on_Si": 0.55, "share_of_its_oxygens_on_Hf": 0.5}, "Dy": {"effective_coordination_number": 5.16, "oxygen_bond_angstrom": 2.224, "share_of_its_oxygens_on_Si": 0.33, "share_of_its_oxygens_on_Hf": 0.72}}, "Si_O_Si_bridges": 44, "oxygens_on_one_Si": 9, "O_O_bonds": 0}, "structure_from_the_learned_potentials": {"cell_angstrom": [10.5, 10.5, 29.0], "elements": "O O Si O O O O O O O Si O O O Si Si O O Si Si O O Si Si O O Si O Si Si O Si Si Si Si Si O Si Si O Si O Si O O O O O Si O O O O O O Si O O O O O O O Si O O Si O O O O O Hf O O Hf O O O O O Hf Hf Hf O Hf O O O O Hf O O O Hf O O Hf Hf O O O O O O O Hf O O O Hf Hf Hf O O O O O O O O Hf O O O Hf Hf Hf O Hf O Hf O O Hf O O O O Hf Hf Hf O O Dy Ba Ba O Ba O O O O O Dy Ba Dy Dy O O O O", "tags": "010111010010110100001001011111000111000000000101000011110111110111111000211212212211112222212211112211211212211121122121221121121222211211221221111111111111111111", "positions_angstrom": [[8.918, 8.432, 8.215], [3.439, 0.482, 12.08], [9.775, 1.052, 6.981], [8.141, 10.128, 9.991], [0.423, 9.776, 9.732], [5.789, 0.204, 10.876], [4.837, 8.443, 7.813], [9.393, 6.504, 12.853], [6.283, 1.078, 8.429], [0.777, 1.049, 6.394], [4.785, 7.448, 13.116], [5.702, 6.305, 5.385], [0.94, 0.67, 11.486], [5.051, 6.695, 9.834], [7.134, 6.383, 6.257], [2.085, 1.362, 12.422], [3.78, 4.45, 5.13], [2.109, 9.531, 5.269], [1.842, 8.138, 6.11], [5.511, 2.351, 7.783], [3.368, 7.11, 13.84], [2.535, 3.349, 7.083], [4.111, 5.93, 5.78], [7.948, 3.763, 10.251], [6.579, 3.515, 7.56], [10.126, 5.198, 18.292], [0.608, 1.067, 9.809], [5.174, 6.041, 12.326], [8.619, 7.72, 11.968], [9.423, 9.15, 9.577], [4.159, 5.885, 7.404], [8.142, 3.76, 7.282], [2.794, 3.078, 8.652], [3.125, 0.123, 16.526], [1.303, 3.675, 10.885], [9.808, 4.922, 12.556], [8.94, 2.442, 6.682], [2.239, 0.499, 5.967], [9.228, 8.556, 6.624], [8.087, 7.658, 5.855], [5.133, 6.892, 8.248], [8.111, 5.044, 6.257], [3.501, 2.99, 5.819], [4.367, 2.756, 8.852], [4.866, 2.257, 6.309], [0.129, 2.667, 10.393], [2.849, 6.98, 5.462], [6.605, 4.682, 10.417], [3.508, 9.333, 8.142], [3.264, 0.193, 7.248], [6.653, 6.576, 7.799], [2.259, 8.384, 7.679], [9.58, 7.906, 10.654], [0.68, 4.968, 11.672], [2.296, 2.919, 11.956], [4.352, 10.013, 11.144], [0.204, 7.961, 6.167], [2.216, 4.222, 9.643], [7.549, 2.185, 10.43], [7.247, 7.133, 11.348], [4.407, 8.605, 11.967], [1.565, 1.258, 13.918], [8.663, 4.085, 8.793], [6.971, 0.75, 9.886], [3.575, 9.679, 9.738], [8.709, 4.154, 11.658], [6.055, 6.098, 10.969], [2.018, 1.669, 9.137], [10.01, 4.38, 14.064], [9.102, 10.183, 6.372], [2.8, 1.732, 5.036], [9.939, 0.973, 8.601], [10.197, 8.006, 23.537], [6.858, 10.447, 18.206], [6.705, 2.621, 18.071], [6.696, 2.758, 23.539], [1.397, 5.172, 20.26], [1.449, 4.051, 23.911], [3.196, 1.283, 22.15], [4.961, 10.363, 20.26], [10.195, 9.258, 21.953], [3.196, 2.757, 23.537], [2.977, 7.327, 15.838], [10.115, 9.046, 19.875], [4.199, 1.274, 16.242], [8.433, 6.436, 18.53], [8.447, 1.612, 23.964], [3.196, 6.534, 22.152], [6.698, 6.533, 22.151], [8.445, 9.301, 23.911], [8.447, 5.421, 22.439], [8.428, 10.355, 20.328], [10.197, 6.535, 22.148], [1.445, 1.61, 23.962], [1.381, 1.291, 18.753], [2.946, 2.522, 18.261], [4.81, 6.666, 16.446], [10.164, 3.784, 19.828], [3.197, 8.007, 23.538], [4.946, 1.611, 23.963], [1.478, 10.403, 20.273], [8.446, 2.642, 19.867], [10.196, 1.284, 22.151], [3.226, 5.264, 18.45], [4.827, 7.904, 19.812], [4.947, 6.861, 23.963], [4.975, 6.404, 18.495], [6.696, 9.256, 21.955], [10.196, 4.008, 21.957], [4.941, 2.732, 20.043], [6.726, 9.166, 19.785], [8.434, 1.379, 18.145], [6.698, 8.006, 23.538], [10.136, 10.446, 18.379], [1.603, 5.824, 16.363], [4.942, 4.052, 23.912], [8.443, 4.053, 23.913], [6.685, 5.2, 18.297], [6.697, 1.284, 22.152], [1.384, 7.867, 20.023], [8.449, 6.86, 23.964], [4.946, 0.17, 22.438], [8.478, 7.856, 19.979], [1.399, 2.661, 20.249], [3.196, 4.007, 21.953], [3.19, 3.802, 19.868], [6.687, 3.798, 19.836], [1.445, 0.171, 22.436], [5.011, 5.213, 20.292], [4.946, 5.421, 22.439], [4.946, 9.301, 23.912], [8.445, 0.172, 22.438], [6.696, 4.006, 21.955], [6.742, 7.751, 18.175], [3.131, 8.994, 19.789], [1.444, 9.302, 23.909], [10.368, 2.491, 18.196], [8.426, 5.176, 20.254], [3.197, 9.256, 21.954], [10.197, 2.757, 23.539], [1.397, 6.361, 18.566], [1.446, 5.421, 22.439], [1.445, 6.861, 23.964], [8.646, 9.4, 15.682], [0.057, 9.388, 16.467], [1.364, 8.497, 12.305], [7.055, 3.927, 15.972], [1.556, 0.648, 16.586], [2.066, 3.112, 15.706], [2.793, 7.783, 17.934], [10.219, 7.741, 17.986], [3.337, 9.296, 15.684], [0.926, 7.99, 14.996], [8.765, 9.03, 12.827], [10.191, 6.256, 15.345], [9.038, 0.79, 13.819], [6.91, 8.164, 15.973], [5.003, 1.279, 18.448], [8.257, 6.365, 16.326], [8.518, 1.833, 16.227], [3.207, 10.341, 18.206], [5.962, 7.927, 14.069]]}, "structure_after_r2SCAN": {"cell_angstrom": [10.5, 10.5, 29.0], "elements": "O O Si O O O O O O O Si O O O Si Si O O Si Si O O Si Si O O Si O Si Si O Si Si Si Si Si O Si Si O Si O Si O O O O O Si O O O O O O Si O O O O O O O Si O O Si O O O O O Hf O O Hf O O O O O Hf Hf Hf O Hf O O O O Hf O O O Hf O O Hf Hf O O O O O O O Hf O O O Hf Hf Hf O O O O O O O O Hf O O O Hf Hf Hf O Hf O Hf O O Hf O O O O Hf Hf Hf O O Dy Ba Ba O Ba O O O O O Dy Ba Dy Dy O O O O", "tags": "010111010010110100001001011111000111000000000101000011110111110111111000211212212211112222212211112211211212211121122121221121121222211211221221111111111111111111", "positions_angstrom": [[8.918, 8.432, 8.215], [3.466, 0.599, 12.017], [9.775, 1.052, 6.981], [8.151, 10.169, 9.971], [0.43, 9.765, 9.682], [5.791, 0.18, 10.868], [4.837, 8.443, 7.813], [9.187, 6.465, 12.768], [6.283, 1.078, 8.429], [0.777, 1.049, 6.394], [4.604, 7.504, 13.066], [5.702, 6.305, 5.385], [0.962, 0.689, 11.393], [4.975, 6.673, 9.823], [7.134, 6.383, 6.257], [2.069, 1.4, 12.354], [3.78, 4.45, 5.13], [2.109, 9.531, 5.269], [1.842, 8.138, 6.11], [5.511, 2.351, 7.783], [3.13, 7.076, 13.589], [2.535, 3.349, 7.083], [4.111, 5.93, 5.78], [7.904, 3.775, 10.233], [6.579, 3.515, 7.56], [9.694, 5.244, 17.843], [0.627, 1.082, 9.772], [5.185, 6.109, 12.355], [8.509, 7.774, 11.955], [9.421, 9.174, 9.568], [4.159, 5.885, 7.404], [8.142, 3.76, 7.282], [2.794, 3.078, 8.652], [2.687, 0.11, 16.154], [1.265, 3.725, 10.835], [9.765, 4.952, 12.462], [8.94, 2.442, 6.682], [2.239, 0.499, 5.967], [9.228, 8.556, 6.624], [8.087, 7.658, 5.855], [5.133, 6.892, 8.248], [8.111, 5.044, 6.257], [3.501, 2.99, 5.819], [4.367, 2.756, 8.852], [4.866, 2.257, 6.309], [0.126, 2.686, 10.333], [2.849, 6.98, 5.462], [6.589, 4.729, 10.432], [3.508, 9.333, 8.142], [3.264, 0.193, 7.248], [6.653, 6.576, 7.799], [2.259, 8.384, 7.679], [9.529, 7.971, 10.685], [0.607, 5.046, 11.541], [2.233, 2.981, 11.933], [4.317, 10.059, 11.114], [0.204, 7.961, 6.167], [2.216, 4.244, 9.61], [7.482, 2.204, 10.428], [7.153, 7.257, 11.234], [4.303, 8.635, 11.89], [1.479, 1.247, 13.803], [8.663, 4.085, 8.793], [6.952, 0.753, 9.883], [3.555, 9.735, 9.707], [8.692, 4.088, 11.624], [6.011, 6.149, 10.96], [2.028, 1.674, 9.098], [10.032, 4.364, 13.927], [9.102, 10.183, 6.372], [2.8, 1.732, 5.036], [9.939, 0.973, 8.601], [9.776, 7.968, 23.152], [6.51, 10.395, 17.681], [6.247, 2.626, 17.595], [6.276, 2.721, 23.154], [0.91, 5.147, 19.894], [1.029, 4.014, 23.526], [2.776, 1.245, 21.765], [4.578, 10.354, 19.838], [9.774, 9.22, 21.568], [2.776, 2.719, 23.152], [2.641, 7.203, 15.579], [9.717, 9.074, 19.48], [3.848, 1.157, 15.857], [7.976, 6.432, 18.166], [8.026, 1.575, 23.579], [2.776, 6.496, 21.767], [6.277, 6.495, 21.766], [8.024, 9.264, 23.526], [8.026, 5.383, 22.054], [8.003, 10.299, 19.967], [9.777, 6.498, 21.763], [1.025, 1.573, 23.577], [0.944, 1.263, 18.39], [2.584, 2.432, 17.922], [4.294, 6.203, 16.11], [9.726, 3.77, 19.397], [2.776, 7.97, 23.154], [4.526, 1.573, 23.578], [1.07, 10.38, 19.904], [8.04, 2.601, 19.313], [9.775, 1.247, 21.766], [2.781, 5.169, 18.177], [4.45, 7.864, 19.593], [4.526, 6.823, 23.578], [4.502, 6.387, 18.207], [6.275, 9.219, 21.57], [9.775, 3.97, 21.572], [4.562, 2.68, 19.659], [6.327, 9.176, 19.417], [8.036, 1.491, 17.43], [6.277, 7.968, 23.153], [9.74, 10.484, 18.013], [1.29, 5.804, 16.163], [4.522, 4.014, 23.527], [8.022, 4.015, 23.528], [6.283, 5.215, 17.945], [6.276, 1.246, 21.766], [1.024, 7.874, 19.644], [8.028, 6.823, 23.579], [4.526, 0.133, 22.053], [8.081, 7.849, 19.551], [0.944, 2.642, 19.856], [2.776, 3.97, 21.568], [2.792, 3.704, 19.52], [6.292, 3.746, 19.424], [1.025, 0.134, 22.051], [4.609, 5.165, 19.907], [4.526, 5.384, 22.054], [4.525, 9.264, 23.527], [8.024, 0.134, 22.053], [6.276, 3.968, 21.57], [6.224, 7.768, 17.828], [2.787, 8.975, 19.444], [1.024, 9.264, 23.524], [9.999, 2.529, 17.704], [8.028, 5.127, 19.866], [2.776, 9.218, 21.569], [9.776, 2.719, 23.154], [1.022, 6.349, 18.276], [1.025, 5.384, 22.054], [1.025, 6.823, 23.578], [8.415, 9.997, 15.587], [-0.167, 9.393, 16.111], [1.268, 8.526, 12.268], [6.298, 4.291, 15.558], [1.148, 0.71, 16.262], [1.719, 3.199, 15.51], [2.662, 7.648, 17.675], [9.922, 7.786, 17.605], [2.685, 9.23, 15.363], [0.522, 7.83, 14.704], [8.582, 9.051, 12.865], [9.833, 6.15, 15.286], [8.838, 1.091, 13.537], [6.754, 8.634, 15.865], [4.611, 1.239, 18.033], [7.855, 6.642, 16.032], [8.035, 2.289, 15.646], [2.776, 10.273, 17.817], [5.59, 8.107, 14.145]]}, "notes_on_the_results": {"known_limit": "Where our DFT code holds a lanthanide's 4f shell in the core, it uses pslibrary's PAW files with an added f projector. That projector was set by agreement with VASP, so a repeat in VASP isn't wholly independent. "}, "run_times": ["melt and quench of 2 cells with the learned potential PET-MAD, 64 runs (162 atoms): 2,044 to 5,319 s each on 4 vCPUs (AMD EPYC, Intel Xeon).", "r²SCAN relaxation in our DFT code, 128 runs (162 atoms): 120 to 1,355 s each on 16 vCPUs (AMD EPYC, Intel Xeon).", "HSE06 single point in our DFT code, 4 runs (162 atoms): 487 to 841 s each on 16 vCPUs (AMD EPYC)."]}